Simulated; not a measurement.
{"formula": "Na2SrGeS4", "space_group": "R3c", "property": "the band gap in LAK, TASK, mTASK or HLE17, semilocal stand-ins for a hybrid", "method": {"name": "a meta-GGA made for gaps, starting from the crystal as relaxed in r²SCAN", "program": "VASP 6.6.1", "settings": {"functional": "TASK"}, "run_in": "TASK", "in_general": "Each meta-GGA is self-consistent on the ground state's structure and magnetic order, without spin–orbit coupling. Against measured gaps, our mean signed errors for s–p semiconductors and for insulators over 4.5 eV were: TASK +0.1 and −0.5 eV, mTASK +0.4 and +0.5, LAK −0.2 and −2.4, HLE17 −0.3 and −1.7, and r²SCAN −0.6 and −2.5. All were low for oxides with empty d shells, and TASK averaged −0.7 in oxides and fluorides. VASP gives the levels, and our own scripts find the band edges. Any check in GPAW calls Libxc through a wrapper of our own for LAK and HLE17, and makes some of its PAW files afresh.", "caveats": ["Where Na or a heavier alkali is a main cation, and any other metal is Bi or of groups 1 and 2, TASK can make a gap far too wide."]}, "notes": ["Where Na or a heavier alkali is a main cation, and any other metal is Bi or of groups 1 and 2, TASK can make a gap far too wide. TASK gives CsK₂Sb 2.9 eV, for a measured 1.2 (as quoted by Aryal et al., 2025). In our 19 such crystals to which r²SCAN gives under 3.5 eV, TASK lay 1.1 eV over HSE06 on average, though HSE06 may itself be too low."], "values": {"band_gap_in_TASK_in_eV": 3.96, "excess_of_the_least_direct_gap_over_the_band_gap_in_TASK_in_eV": 0.06}, "structure": {"cell": {"a": 23.673, "c": 6.948}, "sites": [["Na", "18b", 0.0064, 0.4648, 0], ["Na", "18b", 0.0673, 0.358, 0.8134], ["Sr", "18b", 0.145, 0.0103, 0.2739], ["Ge", "18b", -0.0003, 0.191, 0.7778], ["S", "18b", 0.002, 0.2532, 0.5322], ["S", "18b", 0.0082, 0.1064, 0.6821], ["S", "18b", 0.0741, 0.2534, 0.9915], ["S", "18b", 0.1852, 0.4258, 0.6112]], "relaxed_in": "r²SCAN", "starting_structure": "a measured one from the Crystallography Open Database"}, "notes_on_the_results": {"notes": ["Band gap in TASK, by VASP, on the structure that r²SCAN gave: 3.96 eV, indirect, from Γ to a point near k = (1, 0, 0.1). The least direct gap is 4.02 eV, at a point near k = (1, 0, 0.09). Here k is in the reciprocal axes of the conventional cell.", "Band gap in r²SCAN itself, by our DFT code in the ground state: 3.18 eV, direct, at Γ."]}, "run_times": {"this_calculation": ["VASP, TASK ground state and band-edge search (48 atoms, 8 k-points): 55 min on 16 vCPUs (AMD EPYC)."]}}